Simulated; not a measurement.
{"formula": "Ti5Co4In", "space_group": "P4/mmm", "property": "electric field gradients and quadrupole couplings", "method": {"name": "r²SCAN", "program": "dft", "known_error": "In our tests on 74 crystals, none a known magnet or with a U, 83 quadrupole couplings lay typically 10% from the measured ones, but small ones can be far off, and in four salts with nearly degenerate d orbitals Fe's Mössbauer splittings were mostly 1.6 to 3 times too large."}, "notes": ["The gradients are for atoms at rest. Vzz is the tensor's principal value of largest size. A coupling is the size of eQVzz/h, for the isotope's tabulated quadrupole moment Q (Stone, IAEA, INDC(NDS)-0833, 2021). A site's number counts its element's sites in the structure's order.", "Spin–orbit coupling is left out, which can move the gradients at and beside In. In our tests it moved some heavy elements' by next to nothing, and Bi's in Bi₂Se₃ by over half.", "The gradients are those of the magnetic state, whose order, uneven filling of the orbitals or slight distortion can give a site a gradient or an asymmetry that the structure's symmetry forbids. Where it makes a site's atoms differ, the largest is given. An NQR line leaves out the hyperfine field of that order, which would split it.", "The remaining notes are on the crystal's structure and ground state.", "r²SCAN puts the magnetic metals Cr, Fe and Co too low in energy beside many of their compounds, so one that has been made can seem unstable, most of all where that element is among its competing phases.", "r²SCAN can give a metal moments that are too large, or that the real one lacks, and can choose the wrong order."], "caution": "The crystal's structure or ground state is in some doubt; see the notes after the results.", "values": {"sites": {"Ti1": {"Vzz_1e21_V_per_m2": -0.07, "asymmetry": 0.0, "isotope": "49Ti", "quadrupole_coupling_size_MHz": 0.447, "highest_NQR_line_MHz": 0.096}, "Ti2": {"Vzz_1e21_V_per_m2": 0.13, "asymmetry": 0.0, "isotope": "49Ti", "quadrupole_coupling_size_MHz": 0.793, "highest_NQR_line_MHz": 0.17}, "Ti3": {"Vzz_1e21_V_per_m2": 1.73, "asymmetry": 0.0, "isotope": "49Ti", "quadrupole_coupling_size_MHz": 10.3, "highest_NQR_line_MHz": 2.22}, "Co1": {"Vzz_1e21_V_per_m2": 0.06, "asymmetry": 0.0, "isotope": "59Co", "quadrupole_coupling_size_MHz": 0.651, "highest_NQR_line_MHz": 0.139}, "Co2": {"Vzz_1e21_V_per_m2": 0.67, "asymmetry": 0.0, "isotope": "59Co", "quadrupole_coupling_size_MHz": 6.79, "highest_NQR_line_MHz": 1.46}, "In": {"Vzz_1e21_V_per_m2": -7.53, "asymmetry": 0.0, "Vzz_axis": "along c", "isotope": "115In", "quadrupole_coupling_size_MHz": 140, "highest_NQR_line_MHz": 23.4}}}, "structure": {"cell": {"a": 2.973, "c": 16.426}, "sites": [["Ti", "1a", 0, 0, 0], ["Ti", "2g", 0, 0, 0.1827], ["Ti", "2g", 0, 0, 0.3661], ["Co", "2h", 0.5, 0.5, 0.0912], ["Co", "2h", 0.5, 0.5, 0.2719], ["In", "1d", 0.5, 0.5, 0.5]], "relaxed_in": "r²SCAN", "starting_structure": "a calculated one from the Alexandria database"}, "ground_state": {"method": "r²SCAN", "program": "dft", "energy_above_hull_meV_per_atom": 28, "magnetic_order": "ferromagnetic", "kind_of_order_is_decided_in_this_method": false}, "notes_on_the_results": {"notes": ["By Löwdin's projections, In's p orbital along the axis of Vzz holds 1.04 electrons, and the two across it 0.80 each on average. These counts move charge from anions to cations, so they compare only between sites with like neighbours, and to about 0.03 electron. In our tests such counts followed large changes of a gradient, but not always those of about 10%.", "At Ti1, Ti2, Ti3, Co1 and Co2, a coarser mesh of k-points may change the gradient by up to a quarter, or by 0.04 × 10²¹ V/m² where it is small.", "The remaining notes are on the crystal's structure and ground state.", "The magnetic order is undecided, since the lowest states are too close to rank with confidence."]}, "run_times": {"this_property": ["r²SCAN single point with electric field gradients, 2 runs (10 atoms, spin-polarised): 53 s (1,350 k-points) and 78 s (2,700 k-points) on 16 vCPUs (AMD EPYC).", "r²SCAN single point (10 atoms, 576 k-points, spin-polarised): 83 s on 4 vCPUs (AMD EPYC).", "Together these used 40 vCPU-minutes."]}}